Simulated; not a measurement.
{"formula": "La6RuIr2Cl3", "space_group": "C2/m", "property": "orbital make-up of the electronic states", "method": {"name": "r²SCAN+rVV10, with Löwdin's projections of the states", "program": "our DFT code", "known_error": "In our tests on 61 crystals, our DFT code and VASP agreed within 0.05 eV on a centre and 1 point on a share nine times in ten, but another choice of orbitals often changes a share by 10 to 60% of itself, and typically moves a centre by 0.1 eV, or by 0.3 for an early metal's d and 0.7 for a metal's p."}, "notes": ["Our DFT code projects the states on free atoms' orbitals, made orthogonal by Löwdin's method, and our own script averages over energy, so counts and shares are approximate.", "A shell's centre is the mean energy of the middle 80% of its filled states, over all its element's atoms, and its marks are the means around their 10% and 90% points. Its count includes its share of the bonds, so a formally empty shell has one too.", "Energies are from the Fermi level, and states are counted down to −12 eV, or −17 for La 5d and Cl 3p. A shell may have gaps between its marks, so its centre is a mean and needn't be a level. Weight in a distant band can pull a mark far out, and the centre too.", "Densities of states are of both spins, and are converged to about 5%, except beside narrow peaks and in dips. Those at the Fermi level are averaged over about 0.1 eV, so beside a steep edge they take in its tail.", "The rest of the states lies in shells that aren't named, such as most elements' outer s, or in no orbital, as between the atoms. Most metals' empty p shells aren't projected on, so their neighbours' counts and shares take in part of that weight.", "The d shell of La is wide enough to take in part of the neighbours' states, so its weight in the filled states and at the Fermi level can be too high.", "The f shell of La is empty in the free atom, so its count is mixed in from other states, and its weight in the filled states and at the Fermi level depends much on the projection.", "These states are calculated without spin–orbit coupling, which would split Ir 5d."], "structure": {"cell": {"a": 19.208, "b": 4.124, "c": 8.9, "beta": 109.39}, "sites": [["La", "4i", 0.1548, 0, 0.1034], ["La", "4i", 0.1757, 0, 0.5586], ["La", "4i", 0.4921, 0, 0.777], ["Ru", "2a", 0, 0, 0], ["Ir", "4i", 0.3332, 0, 0.6664], ["Cl", "2c", 0, 0, 0.5], ["Cl", "4i", 0.3344, 0, 0.1675]], "relaxed_in": "r²SCAN+rVV10", "starting_structure": "a calculated one from the Alexandria database"}, "values": {"filled_shells": {"La 5d": {"electrons_per_atom": 2.0, "centre_eV": -2.27, "lower_mark_eV": -5.3, "upper_mark_eV": -0.3}, "La 4f": {"electrons_per_atom": 0.2, "centre_eV": -2.19, "lower_mark_eV": -3.9, "upper_mark_eV": -0.7}, "Ru 4d": {"electrons_per_atom": 7.4, "centre_eV": -1.8, "lower_mark_eV": -2.7, "upper_mark_eV": -1.4}, "Ir 5d": {"electrons_per_atom": 8.0, "centre_eV": -2.74, "lower_mark_eV": -3.5, "upper_mark_eV": -2.1}, "Cl 3p": {"electrons_per_atom": 5.4, "centre_eV": -6.12, "lower_mark_eV": -6.5, "upper_mark_eV": -5.5}}, "states_at_the_fermi_level_per_eV_per_atom": 0.36, "mean_states_per_eV_per_atom_in_ranges_from_the_fermi_level": {"−1.5 to 0 eV": 0.42, "−0.3 to 0 eV": 0.4, "0 to 0.3 eV": 0.29, "0 to 1.5 eV": 0.74}, "shares_at_the_fermi_level_percent": {"La 5d": 67, "La 4f": 5, "Ir 5d": 3, "Cl 3p": 2, "Ru 4d": 2, "the rest": 21}, "states_at_the_fermi_level_per_eV_per_atom_of_its_element": {"La 5d": 0.48, "La 4f": 0.039, "Ru 4d": 0.084, "Ir 5d": 0.057, "Cl 3p": 0.029}}, "ground_state": {"method": "r²SCAN+rVV10", "program": "our DFT code", "energy_above_hull_meV_per_atom": 0, "magnetic_order": "none"}, "notes_on_the_results": {"notes": ["Within 1.5 eV of the Fermi level the density of states, per eV and atom and averaged over about 0.1 eV, is highest (1.48) at +1.40 eV. Within 1.5 eV of the Fermi level it is lowest (0.18) at −1.00 eV."]}, "run_times": {"this_property": ["Our DFT code, r²SCAN+rVV10 single point with density of states (12 atoms, 405 k-points, 2,048-point k-mesh for the density of states): 2.0 min on 16 vCPUs (Intel Xeon)."]}}